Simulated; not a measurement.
{"formula": "Mg6CdZnO8", "space_group": "P4/mmm", "property": "infrared spectrum", "method": {"name": "r²SCAN, from the harmonic vibrations at Γ and the Born charges", "program": "dft", "known_error": "In our tests of r²SCAN on 200 measured infrared and Raman lines of 41 crystals, half of the frequencies were within 1.6% and nine in ten within 7%, soft ones worst, but no intensity was compared with a measurement."}, "notes": ["By symmetry, the optical modes are 3A1g + B1g + 4Eg, seen in Raman spectra alone; 8A2u + 11Eu, seen in infrared spectra alone; and 3B2u, seen in neither.", "Only a few kinds of bond are examined in naming a mode's motion, so it may also stretch others.", "The lines are at their harmonic, transverse frequencies. Stability away from Γ wasn't calculated. Intensities are areas, averaged over directions and for a mole of the formula as it's written. A relative one has the largest as 100, and is null where symmetry forbids the line. Brackets give the direction of the field that is absorbed. Only the main shares of the kinetic energy are given.", "The remaining notes are on the crystal's structure and ground state.", "The gap of an oxide of Zn, Cd, In or tetravalent Sn in r²SCAN is often half the real one."], "structure": {"cell": {"a": 4.311, "c": 8.585}, "sites": [["Mg", "1a", 0, 0, 0], ["Mg", "1c", 0.5, 0.5, 0], ["Mg", "4i", 0, 0.5, 0.2446], ["Cd", "1b", 0, 0, 0.5], ["Zn", "1d", 0.5, 0.5, 0.5], ["O", "2e", 0, 0.5, 0.5], ["O", "2f", 0, 0.5, 0], ["O", "2g", 0, 0, 0.2336], ["O", "2h", 0.5, 0.5, 0.2478]], "relaxed_in": "r²SCAN", "starting_structure": "a calculated one from the Alexandria database"}, "values": {"infrared_active_lines": 19, "strongest_line_cm-1": 304, "its_intensity_km_per_mol": 2543, "total_intensity_km_per_mol": 9883, "highest_polar_longitudinal_frequency_cm-1": 708, "lines": [{"frequency_cm-1": 121, "symmetry": "Eu (⊥ c)", "relative_intensity": 2, "raman_active": false, "kinetic_energy": "Cd 48%, Mg 25%, O 21%"}, {"frequency_cm-1": 130, "symmetry": "A2u (∥ c)", "relative_intensity": 0, "raman_active": false, "kinetic_energy": "Zn 49%, Cd 45%"}, {"frequency_cm-1": 164, "symmetry": "Eu (⊥ c)", "relative_intensity": 2, "raman_active": false, "kinetic_energy": "Zn 74%, Cd 16%"}, {"frequency_cm-1": 201, "symmetry": "Eg", "relative_intensity": null, "raman_active": true, "kinetic_energy": "Mg 74%, O 26%"}, {"frequency_cm-1": 216, "symmetry": "A2u (∥ c)", "relative_intensity": 7, "raman_active": false, "kinetic_energy": "Zn 31%, Cd 26%, O 23%"}, {"frequency_cm-1": 255, "symmetry": "Eu (⊥ c)", "relative_intensity": 14, "raman_active": false, "kinetic_energy": "Mg 79%, O 19%"}, {"frequency_cm-1": 264, "symmetry": "B2u", "relative_intensity": null, "raman_active": false, "kinetic_energy": "Mg 58%, O 42%"}, {"frequency_cm-1": 286, "symmetry": "Eu (⊥ c)", "relative_intensity": 41, "raman_active": false, "kinetic_energy": "Mg 67%, O 30%"}, {"frequency_cm-1": 288, "symmetry": "B2u", "relative_intensity": null, "raman_active": false, "kinetic_energy": "O 65%, Mg 35%", "motion": "stretches Mg–O"}, {"frequency_cm-1": 292, "symmetry": "A2u (∥ c)", "relative_intensity": 66, "raman_active": false, "kinetic_energy": "O 60%, Mg 39%", "motion": "stretches Mg–O"}, {"frequency_cm-1": 299, "symmetry": "A1g", "relative_intensity": null, "raman_active": true, "kinetic_energy": "Mg 71%, O 29%"}, {"frequency_cm-1": 304, "symmetry": "Eu (⊥ c)", "relative_intensity": 100, "raman_active": false, "kinetic_energy": "Mg 59%, O 41%"}, {"frequency_cm-1": 314, "symmetry": "B1g", "relative_intensity": null, "raman_active": true, "kinetic_energy": "Mg 100%"}, {"frequency_cm-1": 326, "symmetry": "Eu (⊥ c)", "relative_intensity": 78, "raman_active": false, "kinetic_energy": "O 75%, Mg 25%", "motion": "stretches Mg–O"}, {"frequency_cm-1": 332, "symmetry": "Eg", "relative_intensity": null, "raman_active": true, "kinetic_energy": "Mg 84%, O 16%", "motion": "stretches Mg–O"}, {"frequency_cm-1": 337, "symmetry": "A2u (∥ c)", "relative_intensity": 6, "raman_active": false, "kinetic_energy": "Mg 70%, O 26%"}, {"frequency_cm-1": 342, "symmetry": "Eg", "relative_intensity": null, "raman_active": true, "kinetic_energy": "O 60%, Mg 40%", "motion": "stretches Mg–O"}, {"frequency_cm-1": 362, "symmetry": "Eu (⊥ c)", "relative_intensity": 0, "raman_active": false, "kinetic_energy": "Mg 88%", "motion": "stretches Mg–O"}, {"frequency_cm-1": 373, "symmetry": "Eu (⊥ c)", "relative_intensity": 1, "raman_active": false, "kinetic_energy": "O 88%", "motion": "stretches Mg–O"}, {"frequency_cm-1": 384, "symmetry": "A2u (∥ c)", "relative_intensity": 14, "raman_active": false, "kinetic_energy": "Mg 77%, O 23%", "motion": "stretches Mg–O"}, {"frequency_cm-1": 404, "symmetry": "Eu (⊥ c)", "relative_intensity": 0, "raman_active": false, "kinetic_energy": "O 98%", "motion": "stretches Mg–O"}, {"frequency_cm-1": 433, "symmetry": "A2u (∥ c)", "relative_intensity": 6, "raman_active": false, "kinetic_energy": "O 85%"}, {"frequency_cm-1": 444, "symmetry": "Eg", "relative_intensity": null, "raman_active": true, "kinetic_energy": "O 98%"}, {"frequency_cm-1": 451, "symmetry": "B2u", "relative_intensity": null, "raman_active": false, "kinetic_energy": "O 94%", "motion": "stretches Mg–O"}, {"frequency_cm-1": 459, "symmetry": "A1g", "relative_intensity": null, "raman_active": true, "kinetic_energy": "O 91%"}, {"frequency_cm-1": 504, "symmetry": "Eu (⊥ c)", "relative_intensity": 0, "raman_active": false, "kinetic_energy": "O 93%"}, {"frequency_cm-1": 566, "symmetry": "A2u (∥ c)", "relative_intensity": 26, "raman_active": false, "kinetic_energy": "O 69%, Mg 31%", "motion": "stretches Mg–O"}, {"frequency_cm-1": 579, "symmetry": "A2u (∥ c)", "relative_intensity": 5, "raman_active": false, "kinetic_energy": "O 82%, Mg 17%"}, {"frequency_cm-1": 613, "symmetry": "Eu (⊥ c)", "relative_intensity": 20, "raman_active": false, "kinetic_energy": "O 92%"}, {"frequency_cm-1": 632, "symmetry": "A1g", "relative_intensity": null, "raman_active": true, "kinetic_energy": "O 80%, Mg 20%"}]}, "ground_state": {"method": "r²SCAN", "program": "dft", "energy_above_hull_meV_per_atom": 77, "magnetic_order": "none"}, "notes_on_the_results": {"notes": ["The Born charges, as means over directions and each element's atoms, are 2.05 for Mg, 2.19 for Cd, 2.32 for Zn and −2.10 for O. A line's dipole needn't follow from the mean Born charges, since their principal values run from −2.49 to −1.70 for O."]}, "run_times": {"this_property": ["r²SCAN DFPT Γ-point phonons, permittivity and Born charges with their ground state (16 atoms, 64 k-points, further k-points of its own for the field's response): 28 s on 16 vCPUs (AMD EPYC)."]}}